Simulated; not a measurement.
{"formula": "Ba8Cu2Ag", "space_group": "C2/m", "property": "Bader charges", "method": {"name": "r²SCAN, with Bader's analysis of the density", "program": "our DFT code", "known_error": "In our tests on over 100 crystals, our DFT code's and VASP's mean charges of an element differed by 0.01 e in the median, and by about 0.3 e at most, in perchlorates, where our DFT code's match a calculation with all the electrons."}, "notes": ["Sites are numbered by element in the order of the structure's list, and are given only where an element's atoms differ by 0.05 e or more.", "A Bader charge is not an oxidation state: in a salt it's usually smaller, and in an alloy it also counts how the atoms share the space.", "Our own script averages the atoms' charges, and gives any maximum of the density on a bond between two like atoms of a non-metal or metalloid to those atoms.", "Electrons between the atoms, as in an electride, count as an atom's unless the density has a maximum there."], "caution": "The crystal's structure or ground state is in some doubt; see the notes after the results.", "values": {"mean_charges_e": {"Ba": 0.62, "Cu": -1.56, "Ag": -1.82}, "charges_of_unlike_sites_e": {"Ba1": 0.49, "Ba2": 0.87, "Ba3": 0.56}, "mean_basin_volumes_Å3": {"Ba": 52.7, "Cu": 46.7, "Ag": 57.9}}, "structure": {"cell": {"a": 14.473, "b": 11.509, "c": 6.882, "beta": 92.81}, "sites": [["Ba", "4i", 0.1681, 0, 0.7168], ["Ba", "4i", 0.3888, 0, 0.2625], ["Ba", "8j", 0.1147, 0.2243, 0.2286], ["Cu", "4i", 0.3895, 0, 0.7694], ["Ag", "2a", 0, 0, 0]], "relaxed_in": "r²SCAN", "starting_structure": "a calculated one from the Alexandria database"}, "ground_state": {"method": "r²SCAN", "program": "our DFT code", "energy_above_hull_meV_per_atom": 90, "magnetic_order": "none", "kind_of_order_is_decided_in_this_method": false}, "notes_on_the_results": {"notes": ["The remaining notes are on the crystal's structure and ground state.", "Started from a learned potential's guess instead, DFT relaxes the crystal into another form, with space group C2/m and 51.62 Å³ per atom, which is 13 meV per atom lower, and which the energy above the hull doesn't count.", "A rougher run with a net moment of 1 μB held in the primitive cell lay 5.6 meV per atom lower, so a state with moments probably lies lower."]}, "run_times": {"this_property": ["Our DFT code, r²SCAN single point with Bader charges (11 atoms, 180 k-points): 25 s on 16 vCPUs (AMD EPYC)."]}}